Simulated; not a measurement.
{"formula": "Mn3Sn(PO4)6", "space_group": "P1", "property": "altermagnetism and spin splitting", "method": {"name": "r²SCAN+U (U = 1.7 eV on Mn)", "program": "dft", "known_error": "Its classing of a given order agreed with a second analysis for all 137 antiferromagnets in our tests, so it is as sure as the calculated order and structure."}, "notes": ["These values belong to the calculated collinear order, which may well not be the real one, and another order would have others.", "The values leave out spin–orbit coupling.", "The remaining notes are on the crystal's structure and ground state.", "In our tests on oxides, the gap in r²SCAN with a U missed measured ones by 0.5 eV on average, and was about as often too wide as too narrow.", "r²SCAN+U can choose the wrong magnetic order, or give one to a crystal that really has none."], "caution": "The crystal's structure or ground state is in some doubt; see the notes after the results.", "values": {"is_altermagnet": false, "largest_spin_moment_within_a_sphere_μB": 2.56}, "structure": {"cell": {"a": 8.186, "b": 8.209, "c": 8.637, "alpha": 61.69, "beta": 89.78, "gamma": 60.17}, "sites": [["Mn", "1a", 0, 0, 0], ["Mn", "1a", 0.2104, 0.5771, 0.6297], ["Mn", "1a", 0.7126, 0.5916, 0.1074], ["Sn", "1a", 0.4989, 0.0181, 0.4696], ["P", "1a", 0.0954, 0.0884, 0.2974], ["P", "1a", 0.3174, 0.086, 0.8084], ["P", "1a", 0.3973, 0.5181, 0.3007], ["P", "1a", 0.6013, 0.5031, 0.8111], ["P", "1a", 0.8303, 0.7826, 0.3029], ["P", "1a", 0.8965, 0.7923, 0.8056], ["O", "1a", 0.1029, 0.6683, 0.7877], ["O", "1a", 0.1143, 0.0637, 0.1301], ["O", "1a", 0.153, 0.8699, 0.4726], ["O", "1a", 0.1675, 0.0215, 0.8473], ["O", "1a", 0.2028, 0.6994, 0.1389], ["O", "1a", 0.2309, 0.159, 0.3113], ["O", "1a", 0.2428, 0.3028, 0.7987], ["O", "1a", 0.3436, 0.1123, 0.6269], ["O", "1a", 0.3598, 0.4884, 0.4823], ["O", "1a", 0.4576, 0.4433, 0.7906], ["O", "1a", 0.4734, 0.3078, 0.3015], ["O", "1a", 0.5145, 0.9014, 0.9676], ["O", "1a", 0.5445, 0.5865, 0.2649], ["O", "1a", 0.5571, 0.7098, 0.635], ["O", "1a", 0.5862, 0.5348, 0.9747], ["O", "1a", 0.621, 0.9047, 0.3116], ["O", "1a", 0.7434, 0.9385, 0.6187], ["O", "1a", 0.8132, 0.312, 0.8502], ["O", "1a", 0.8517, 0.9686, 0.1577], ["O", "1a", 0.8601, 0.6175, 0.2503], ["O", "1a", 0.8662, 0.6127, 0.9488], ["O", "1a", 0.8772, 0.9498, 0.8627], ["O", "1a", 0.881, 0.2727, 0.2607], ["O", "1a", 0.9814, 0.6493, 0.4914]], "relaxed_in": "r²SCAN+U (U = 1.7 eV on Mn)", "starting_structure": "a calculated one from the Alexandria database"}, "ground_state": {"method": "r²SCAN+U", "program": "dft", "energy_above_hull_meV_per_atom": 87, "magnetic_order": "antiferromagnetic", "kind_of_order_is_decided_in_this_method": false}, "notes_on_the_results": {"notes": ["In the calculated order, spins are parallel out to 4.56 Å, and opposed in all of the Mn1–Mn3 pairs at 4.74 Å and in none at 4.78 Å. An element's sites are numbered as they come in the structure. The real crystal's pattern can be another.", "It isn't an altermagnet, since a translation takes one spin's atoms to the other's, which makes the two spins' bands the same at every k-point. None of the orders that were searched is one.", "The remaining notes are on the crystal's structure and ground state.", "The crystal's relaxation began in space group R3 with 34 atoms in the primitive cell, and didn't keep that symmetry.", "The magnetic order is undecided, since the lowest states are too close to rank with confidence.", "Against the structure on which the magnetic orders were first compared, the lowest one's relaxation shifts atoms by up to 0.20 Å.", "The magnetic order is in doubt, since the runs that ranked the orders may have filled the orbitals differently.", "The ground state's band edges weren't searched for again with spin–orbit coupling, so its gap with that may be too wide."]}}